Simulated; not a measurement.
{"formula": "GdHoO2Se", "space_group": "P3m1", "property": "Mössbauer parameters", "of": {"nucleus": "155Gd"}, "method": {"name": "r²SCAN", "program": "our DFT code", "known_error": "In our tests its isomer shifts missed 17 measured ones by 0.02 mm/s on average, of a range of 0.7."}, "notes": ["The parameters are for atoms at rest. Velocities are for the γ ray of 86.5 keV. The coupling is eQVzz, for the ground level's tabulated quadrupole moment Q of +1270 mb (Stone, IAEA, INDC(NDS)-0833, 2021).", "Spin–orbit coupling is left out, which can move the gradients at and beside Gd. In our tests it moved some heavy elements' by next to nothing, and Bi's in Bi₂Se₃ by over half.", "The gradients are those of the magnetic state, whose order, uneven filling of the orbitals or slight distortion can give a site a gradient or an asymmetry that the structure's symmetry forbids.", "The remaining notes are on the crystal's structure and ground state.", "Ho is calculated as trivalent, with its 4f electrons held in the core, so their moment and levels are left out. Its PAW file is pslibrary's, regenerated with an added f projector that was set by agreement with VASP.", "The gap in r²SCAN is usually too narrow, but the 4f levels that are left out, above all Pr's and Tb's, can really lie inside a wide gap, and make the real one narrower still.", "r²SCAN can choose the wrong magnetic order, or give one to a crystal that really has none."], "structure": {"cell": {"a": 3.846, "c": 6.816}, "sites": [["Gd", "1a", 0, 0, 0], ["Ho", "1b", "1/3", "2/3", 0.4187], ["O", "1a", 0, 0, 0.3393], ["O", "1b", "1/3", "2/3", 0.0892], ["Se", "1c", "2/3", "1/3", 0.7061]], "relaxed_in": "r²SCAN", "starting_structure": "a calculated one from the Open Quantum Materials Database"}, "values": {"sites": {"Gd": {"isomer_shift_mm_per_s": 0.51, "quadrupole_coupling_mm_per_s": -0.25, "Vzz_1e21_V_per_m2": -0.58, "asymmetry": 0.02, "Vzz_axis": "along c (towards a neighbouring O)"}}}, "ground_state": {"method": "r²SCAN", "program": "our DFT code", "energy_above_hull_meV_per_atom": 4, "magnetic_order_without_the_4f_moments_of_Ho": "antiferromagnetic"}, "notes_on_the_results": {"notes": ["No hyperfine field is given, since in our tests at Eu and Gd its contact part was 3 to 8 times the whole measured field.", "The isomer shift is against a source in SmPd₃, from the density at the nucleus by a straight line that is fitted to the measured shifts of 17 sites. Thirteen of those sites are in closely related silicides, and none is in an oxide. In our tests on three metals, Vzz was 0.4 to 1.6 times the measured one. Any hyperfine field from the 4f moments of Ho is left out."]}, "run_times": {"this_property": ["Our DFT code, r²SCAN single point with electric field gradients (20 atoms, 144 k-points, spin-polarised): 94 s on 16 vCPUs (Intel Xeon)."]}}